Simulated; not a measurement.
{"formula": "Mg2PaNpO8", "space_group": "Cmmm", "property": "electric field gradients and quadrupole couplings", "method": {"name": "r²SCAN", "program": "dft", "known_error": "In our tests on 74 crystals, 83 quadrupole couplings of various elements lay typically 10% from the measured ones, and within 25% four times in five, though small ones can be far off."}, "notes": ["The gradients are for atoms at rest. Vzz is the tensor's principal value of largest size. A coupling is the size of eQVzz/h, for the isotope's tabulated quadrupole moment Q (Stone, IAEA, INDC(NDS)-0833, 2021). A site's number counts its element's sites in the structure's order.", "Spin–orbit coupling is left out, which can move the gradients at and beside Pa and Np. In our tests it moved some heavy elements' by next to nothing, and Bi's in Bi₂Se₃ by over half.", "The remaining notes are on the crystal's structure and ground state.", "Few compounds of Pa have been made, so a missing competing phase is likelier than usual.", "Where empty 5f levels set the gap, that in r²SCAN can be far narrower than a hybrid functional's, and we haven't tested it against measurement.", "With spin–orbit coupling a gap in r²SCAN is usually too narrow, so it needn't be nearer the real one than the gap without."], "caution": "Some of these results are doubtful; see the notes after them.", "structure": {"cell": {"a": 6.605, "b": 6.609, "c": 6.99}, "sites": [["Mg", "4k", 0, 0, 0.2409], ["Pa", "2b", 0.5, 0, 0], ["Np", "2c", 0.5, 0, 0.5], ["O", "4g", 0.1945, 0, 0], ["O", "4h", 0.211, 0, 0.5], ["O", "8n", 0, 0.3055, 0.2682]], "relaxed_in": "r²SCAN", "starting_structure": "a calculated one from the Alexandria database"}, "values": {"sites": {"Mg": {"Vzz_1e21_V_per_m2": -1.67, "asymmetry": 0.84, "Vzz_axis": "along b (towards a neighbouring O)", "isotope": "25Mg", "quadrupole_coupling_size_MHz": 8.06, "highest_NQR_line_MHz": 2.19}, "Pa": {"Vzz_1e21_V_per_m2": null}, "Np": {"Vzz_1e21_V_per_m2": null}, "O1": {"Vzz_1e21_V_per_m2": -1.15, "asymmetry": 0.82, "isotope": "17O", "quadrupole_coupling_size_MHz": 0.714, "highest_NQR_line_MHz": 0.194}, "O2": {"Vzz_1e21_V_per_m2": 4.08, "asymmetry": 0.06, "isotope": "17O", "quadrupole_coupling_size_MHz": 2.52, "highest_NQR_line_MHz": 0.757}, "O3": {"Vzz_1e21_V_per_m2": -3.33, "asymmetry": 0.91, "isotope": "17O", "quadrupole_coupling_size_MHz": 2.06, "highest_NQR_line_MHz": 0.553}}}, "ground_state": {"method": "r²SCAN", "program": "dft", "energy_above_hull_meV_per_atom": 58, "magnetic_order": "none"}, "notes_on_the_results": {"notes": ["In 10²¹ V/m², Vzz comes out as +71.0 (asymmetry 0.26) at Pa and −89.9 (asymmetry 0.08) at Np. That isn't given as a value, since the f shell may be partly filled, and this calculation can't be relied on for which of its orbitals are filled.", "Where the asymmetry is near 1, Vzz's sign and axis say little."]}, "run_times": {"this_property": ["r²SCAN single point with electric field gradients (12 atoms, 256 k-points): 55 s on 4 vCPUs (Intel Xeon)."]}}